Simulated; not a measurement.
{"reaction": "Ni(CO)4 → Ni(CO)3 + CO", "what": "Loss of CO from tetracarbonylnickel as a neutral molecule, in the gas", "ligands": {"CO": "carbonyl"}, "about": "Each species is calculated as one uncharged molecule in vacuum, in its lowest form found, whatever its form in a real solid, liquid or vapour. Molecules are chosen to fill series, and some have never been made.", "series": ["Loss of CO from M(CO)4 as a neutral molecule, in the gas", "Loss of L from Ni(CO)3L as a neutral molecule, in the gas", "Loss of L from NiL4 as a neutral molecule, in the gas", "Loss of CO from Ni(CO)3Z (Z neutral) as a neutral molecule, in the gas", "Loss of CO from Ni(CO)ₙ as a neutral molecule, in the gas"], "method": {"program": "The DFT code, in Gaussian basis sets, with all electrons and scalar relativity (X2C).", "structures": "Shapes, conformers and spins were searched with the learned potential OrbMol-v2. The lowest few of each spin were then relaxed in PBE0-D3(BJ), which also gave the harmonic vibrations. That used x2c-TZVPPall on C and H, and the energies' basis on other atoms.", "energies": "Single points on those structures, each with a search for lower electronic states, in x2c-TZVPPall (quadruple zeta from K on) with added diffuse functions, and with no counterpoise correction. Open shells are unrestricted, and so is a singlet where that lowers it. Each species has the spin that is lowest in ωB97M-V, which is the main method. ωB97M(2) is a double hybrid.", "CCSD(T)": "On restricted Hartree–Fock orbitals, in x2c-TZVPPall, plus MP2's change on going to x2c-QZVPPall with added diffuse functions. Hf to Hg instead have cc-pwCVTZ-PP and cc-pwCVQZ-PP, with core potentials. The valence is correlated, with any shells just under it, and the rest is frozen. It isn't extrapolated to a complete basis.", "thermal_terms": "An ideal gas at 1 bar, of rigid rotors with PBE0-D3(BJ)'s unscaled harmonic vibrations. The entropy of modes under about 100 cm⁻¹ is damped by Grimme's formula. Only one conformer counts, so entropies and free energies of floppy molecules are rough. All the methods share these terms, and the spin–orbit shift.", "charges_and_bond_orders": "Intrinsic charges and spin populations come from the DFT code's own form of intrinsic atomic orbitals, and bond orders are Wiberg–Mayer indices in similar orbitals.", "spin_orbit_coupling": "Only degenerate radicals' first-order lowering is counted, from their PBE0 orbitals, or for a free atom from the DFT code's built-in PBE atom."}, "check_against_measurements": "On 25 measured binding enthalpies of neutral ligands (mostly CO on transition metals, and amines and ethers on group 13), ωB97M-V is off by a mean of 13 kJ/mol (12%), and misses the marks that were set beforehand. Its changes between like molecules are 52% off, and 23 of the 27 clear ones have the right sign. The other methods' mean errors are PBE0-D3(BJ) 14% (a miss), r²SCAN-D4 17% (a miss), ωB97M(2) 27% (a miss), CCSD(T) 9.9% on 18. CCSD(T)'s leaves out 2 cases with a free Cu atom or opposed spins, withheld by a rule made after this check showed that such values can be far off.", "check_of_the_search": "Of 139 random reactions that were searched again, with 2.5 times the effort and other random starts, 0 of 263 species and 2 of 32 saddles came out over 4 kJ/mol lower. The largest fall in a barrier was 41 kJ/mol (13%). The reaction enthalpies moved by a mean of 0.1 kJ/mol (0.04%). That leaves out 1 whose repeat hadn't ended.", "doubts": ["Some of these results are doubtful; see the notes after them."], "products_less_reactants": {"enthalpy_at_298_K_kJ_per_mol": {"ωB97M-V": 95.4, "PBE0-D3(BJ)": 111.9, "r²SCAN-D4": 137.7, "ωB97M(2)": 157.2, "CCSD(T)": 124.8}, "agreement": "The 5 values agree on its sign. They span 62 kJ/mol, or 65% of ωB97M-V's.", "its_parts_kJ_per_mol": {"ωB97M-V electronic energy": 101.8, "spin–orbit shift": 0.0, "PBE0-D3(BJ) zero-point energy": -9.1, "heating to 298 K": 2.7}, "PBE0-D3(BJ)_entropy_at_298_K_J_per_mol_K": 160, "ωB97M-V_Gibbs_energy_at_1_bar_kJ_per_mol": {"298 K": 48, "500 K": 14, "700 K": -19}, "D3(BJ)_dispersion's_part_of_PBE0's_value_kJ_per_mol": 7.3}, "the_broken_bond_in_PBE0-D3(BJ)": {"ligand": "CO", "distances_Å": {"Ni–C": 1.805}, "bond_order": 0.59, "relaxed_force_constant_N_per_m": 223, "ligand's_intrinsic_charge_e": -0.17, "ligand's_Bader_charge_e": -0.12, "electronic_energy_to_part_the_unrelaxed_fragments_kJ_per_mol": 164, "their_relaxation_afterwards_kJ_per_mol": {"the rest": -46, "the ligand": -1}}, "repeat_with_ωB97M-V's_structures": {"reaction": {"enthalpy_at_298_K_kJ_per_mol": {"ωB97M-V": 95.9, "PBE0-D3(BJ)": 111.6, "r²SCAN-D4": 136.9, "ωB97M(2)": 157.4}, "change_from_the_first_kJ_per_mol": {"ωB97M-V electronic energy": 0.4, "zero-point energy": 0.3}}}, "ceilings_on_the_rate": {"method": "A rough ceiling, as no path was searched: the equilibrium constant, times the rate at which the two products would rejoin if every collision of hard spheres 5 Å across did so, and at most kT/h. A barrier to rejoining, a change of spin or the need to line up makes the real rate lower, perhaps by powers of ten. It's the forward rate alone, in the high-pressure limit, so a small molecule at a reactor's pressure can be far slower, and a surface far faster. The rates aren't checked against measurements, and an error of 10 kJ/mol changes one 8-fold at 300 °C. The methods share their entropies, whose error can be tenfold too, and isn't in the spread.", "200 °C": {"log10_of_the_rate_per_s": {"ωB97M-V": 7.8, "PBE0-D3(BJ)": 6.0, "r²SCAN-D4": 3.2, "ωB97M(2)": 1.0, "CCSD(T)": 4.6}, "spread_across_methods_in_powers_of_ten": 6.8, "in_ωB97M-V": {"set_by": "the products' parting", "ΔH_kJ_per_mol": 94, "log10_of_the_prefactor_of_exp(−ΔH/RT)_per_s": 18.2}}, "300 °C": {"log10_of_the_rate_per_s": {"ωB97M-V": 9.7, "PBE0-D3(BJ)": 8.2, "r²SCAN-D4": 5.8, "ωB97M(2)": 4.0, "CCSD(T)": 7.0}, "spread_across_methods_in_powers_of_ten": 5.6, "in_ωB97M-V": {"set_by": "the products' parting", "ΔH_kJ_per_mol": 93, "log10_of_the_prefactor_of_exp(−ΔH/RT)_per_s": 18.2}}, "400 °C": {"log10_of_the_rate_per_s": {"ωB97M-V": 10.9, "PBE0-D3(BJ)": 9.6, "r²SCAN-D4": 7.6, "ωB97M(2)": 6.1, "CCSD(T)": 8.6}, "spread_across_methods_in_powers_of_ten": 4.8, "in_ωB97M-V": {"set_by": "the products' parting", "ΔH_kJ_per_mol": 92, "log10_of_the_prefactor_of_exp(−ΔH/RT)_per_s": 18.1}}}, "species": [{"species": "Ni(CO)4", "name": "tetracarbonylnickel", "formula": "C4NiO4", "spin": "singlet", "starts_relaxed": {"by the learned potential": 16, "by DFT, until clearly higher": 1}, "in_PBE0-D3(BJ)": {"bonds_to_the_centre": [{"ligand": "CO", "count": 4, "distances_Å": {"Ni–C": 1.805}, "bond_order": 0.59, "relaxed_force_constant_N_per_m": 223, "ligand's_intrinsic_charge_e": -0.17}], "angles_degrees": {"C–Ni–C": [109]}, "centre's_charge_e": {"intrinsic": 0.69, "Bader": 0.49}, "dipole_moment_D": 0.0, "highest_filled_level_eV": -7.74, "orbital_gap_eV": 6.72, "zero_point_energy_kJ_per_mol": 84.7, "entropy_at_298_K_J_per_mol_K": 394, "strongest_harmonic_infrared_bands_[cm⁻¹,km/mol]": [[455, 174], [490, 31], [2148, 2984]], "atoms_Å": "Ni 0.000 0.000 0.000; C -0.244 -1.285 -1.245; O -0.398 -2.090 -2.026; C -1.588 0.758 0.402; O -2.585 1.234 0.654; C 0.712 -0.732 1.489; O 1.158 -1.191 2.423; C 1.121 1.259 -0.646; O 1.824 2.049 -1.052"}}, {"species": "Ni(CO)3", "name": "tricarbonylnickel", "formula": "C3NiO3", "spin": "singlet", "starts_relaxed": {"by the learned potential": 16, "by DFT, until clearly higher": 3}, "in_PBE0-D3(BJ)": {"bonds_to_the_centre": [{"ligand": "CO", "count": 3, "distances_Å": {"Ni–C": 1.783}, "bond_order": 0.69, "relaxed_force_constant_N_per_m": 247, "ligand's_intrinsic_charge_e": -0.16}], "angles_degrees": {"C–Ni–C": [120]}, "centre's_charge_e": {"intrinsic": 0.48, "Bader": 0.46}, "dipole_moment_D": 0.0, "highest_filled_level_eV": -7.44, "orbital_gap_eV": 4.66, "zero_point_energy_kJ_per_mol": 62.2, "entropy_at_298_K_J_per_mol_K": 357, "strongest_harmonic_infrared_bands_[cm⁻¹,km/mol]": [[485, 182], [516, 21], [2128, 2682]], "atoms_Å": "Ni 0.000 0.000 0.000; C 0.819 -1.039 -1.196; O 1.339 -1.700 -1.957; C 0.043 1.773 -0.182; O 0.070 2.902 -0.297; C -0.860 -0.735 1.378; O -1.407 -1.203 2.255"}}, {"species": "CO", "name": "carbon monoxide", "formula": "CO", "smiles": "[C-]#[O+]", "spin": "singlet"}], "notes_on_the_results": {"doubts": ["ωB97M-V's reaction energy is 29 kJ/mol below CCSD(T)'s 131 (both electronic), so the main value is unsure.", "The DFT code warned of Ni(CO)4 in CCSD(T) (failed full ci check), so that method's value is less sure."]}, "run_times": ["search over shapes, conformers and spins, with the learned potential OrbMol-v2, 3 runs (2 to 9 atoms): 11 to 41 s each on 4 vCPUs (AMD EPYC, Intel Xeon).", "PBE0-D3(BJ) relaxations and vibrations, in the DFT code, 3 runs (2 to 9 atoms): 6 to 510 s each on 4 vCPUs (AMD EPYC).", "single points in four functionals, with PBE0's charges and bond orders, in the DFT code, 6 runs (2 to 9 atoms): 9 to 120 s each on 4 vCPUs (AMD EPYC, Intel Xeon).", "CCSD(T) in a triple-zeta basis, and MP2 in a quadruple-zeta one, in the DFT code (9 atoms): 109 s on 16 vCPUs (AMD EPYC).", "CCSD(T) in a triple-zeta basis, and MP2 in a quadruple-zeta one, in the DFT code (7 atoms): 88 s on 8 vCPUs (AMD EPYC).", "CCSD(T) in a triple-zeta basis, and MP2 in a quadruple-zeta one, in the DFT code (2 atoms): 3 s on 4 vCPUs (AMD EPYC).", "PBE0-D3(BJ) single points of the two unrelaxed fragments, in the DFT code (7 atoms): 8 s on 4 vCPUs (AMD EPYC).", "ωB97M-V relaxation and vibrations, in the DFT code, 2 runs (7 to 9 atoms): 435 to 781 s each on 8 vCPUs (AMD EPYC, Intel Xeon).", "ωB97M-V relaxation and vibrations, in the DFT code (2 atoms): 14 s on 4 vCPUs (AMD EPYC)."]}